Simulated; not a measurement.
{"formula": "K2TeF6", "space_group": "P31c", "property": "electric field gradients and quadrupole couplings", "method": {"name": "r²SCAN", "program": "dft", "known_error": "In our tests on 74 crystals, 83 quadrupole couplings of various elements lay typically 10% from the measured ones, and within 25% four times in five, though small ones can be far off."}, "notes": ["The gradients are for atoms at rest. Vzz is the tensor's principal value of largest size. A coupling is the size of eQVzz/h, for the isotope's tabulated quadrupole moment Q (Stone, IAEA, INDC(NDS)-0833, 2021). A site's number counts its element's sites in the structure's order.", "Spin–orbit coupling is left out, which can move the gradients at and beside Te. In our tests it moved some heavy elements' by next to nothing, and Bi's in Bi₂Se₃ by over half.", "The remaining notes are on the crystal's structure and ground state.", "The gap of a halide in r²SCAN is typically 25 to 35% too narrow, by our tests.", "With spin–orbit coupling a gap in r²SCAN is usually too narrow, so it needn't be nearer the real one than the gap without."], "structure": {"cell": {"a": 6.515, "c": 8.01}, "sites": [["K", "2a", 0, 0, 0], ["K", "2b", "1/3", "2/3", 0.2285], ["Te", "2b", "1/3", "2/3", 0.6941], ["F", "6c", 0.0599, 0.3119, 0.7545], ["F", "6c", 0.0845, 0.6111, 0.5318]], "relaxed_in": "r²SCAN", "starting_structure": "a guess, made by putting other elements into another crystal's structure, and relaxing or resizing it with learned potentials"}, "values": {"sites": {"K1": {"Vzz_1e21_V_per_m2": -1.41, "asymmetry": 0.0, "Vzz_axis": "along c", "isotope": "39K", "quadrupole_coupling_size_MHz": 2.06, "highest_NQR_line_MHz": 1.03}, "K2": {"Vzz_1e21_V_per_m2": 1.51, "asymmetry": 0.0, "Vzz_axis": "along c", "isotope": "39K", "quadrupole_coupling_size_MHz": 2.2, "highest_NQR_line_MHz": 1.1}, "Te": {"Vzz_1e21_V_per_m2": -26.9, "asymmetry": 0.0}, "F1": {"Vzz_1e21_V_per_m2": 7.64, "asymmetry": 0.23}, "F2": {"Vzz_1e21_V_per_m2": 14.9, "asymmetry": 0.17}}}, "ground_state": {"method": "r²SCAN", "program": "dft", "energy_above_hull_meV_per_atom": 0, "magnetic_order": "none"}, "run_times": {"this_property": ["r²SCAN single point with electric field gradients (18 atoms, 150 k-points): 19 s on 4 vCPUs (AMD EPYC)."]}}